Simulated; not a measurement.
{"formula": "CaBr2·H2O", "space_group": "Pnma", "property": "spin–orbit splittings at the band edges", "method": {"name": "r²SCAN with spin–orbit coupling", "program": "dft", "known_error": "In our tests on 11 semiconductors with no atom heavier than tellurium, r²SCAN's split-off energies were typically 5% under the measured ones (in Carrier and Wei, arXiv:cond-mat/0403409), while its gaps are usually too narrow, and its spin splittings have had only one test against measurement (Sakano et al., arXiv:1205.3005)."}, "notes": ["The bands, and so the gap, were made self-consistent with spin–orbit coupling, with no atom moved.", "The crystal has an inversion, which with time reversal keeps every level twofold, so no band's spins are split.", "The remaining notes are on the crystal's structure and ground state.", "The gap in r²SCAN+rVV10 is typically 20 to 30% too narrow, by our tests."], "structure": {"cell": {"a": 11.358, "b": 3.963, "c": 9.062}, "sites": [["Ca", "4c", 0.184, 0.25, 0.1161], ["O", "4c", 0.1829, 0.25, 0.6148], ["H", "4c", 0.127, 0.25, 0.6965], ["H", "4c", 0.1338, 0.25, 0.5266], ["Br", "4c", 0.3912, 0.25, 0.8432], ["Br", "4c", 0.3962, 0.25, 0.3916]], "relaxed_in": "r²SCAN+rVV10", "starting_structure": "a guess, made by putting other elements into another crystal's structure, and relaxing or resizing it with learned potentials"}, "values": {"r²SCAN_gap_without_the_coupling_eV": 5.03, "r²SCAN_gap_with_the_coupling_eV": 4.91, "valence_top_at": "Γ", "conduction_bottom_at": "Γ", "valence_spin_splitting_meV": 0, "valence_spin_splitting_coefficient_α_eV_Å": 0, "conduction_spin_splitting_meV": 0, "conduction_spin_splitting_coefficient_α_eV_Å": 0}, "ground_state": {"method": "r²SCAN+rVV10", "program": "dft", "energy_above_hull_meV_per_atom": 0, "magnetic_order": "none"}, "notes_on_the_results": {"notes": ["Without the coupling, neither edge is a threefold level that lies clear of the other bands, so no split-off energy is given."]}, "run_times": {"this_property": ["r²SCAN single point (24 atoms, 24 k-points): 17 s on 4 vCPUs (Intel Xeon).", "r²SCAN single point (24 atoms, 96 k-points): 8 s on 16 vCPUs (Intel Xeon).", "r²SCAN single point with band energies (24 atoms, 24 k-points, bands at 66 k-points): 18 s on 16 vCPUs (Intel Xeon).", "r²SCAN single point with band energies (24 atoms, 24 k-points, bands at 4 k-points): 16 s on 4 vCPUs (Intel Xeon).", "r²SCAN+SOC single point with band energies (24 atoms, 24 k-points, with a search for the band edges over many further k-points): 16 s on 16 vCPUs (AMD EPYC).", "Together these used 13 vCPU-minutes."]}}